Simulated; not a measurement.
{"formula": "YBO3", "space_group": "Cmcm", "property": "surface energy and band edges", "of": {"face": "(3 1 0)", "termination": "2 B, with 2 O at 0.19 Å beneath it as cut"}, "method": {"name": "r²SCAN on a slab", "program": "dft", "known_error": "In our r²SCAN tests on ten faces, ionisation energies were 0.8 eV too low on average and up to 1.7 (MgO and ZnO), and seven faces' affinities 0.4 eV off on average and up to 1.2; the surface energy is untested."}, "notes": ["The band edges are the crystal's own, and leave out the face's states in the gap.", "The cut breaks 12.0 Y–O (2.25 to 2.46 Å) and 4.0 B–O (1.50 to 1.51 Å) bonds per nm², for the two new faces together.", "The slab is bare and stoichiometric. A learned potential (PET-OMat) chose its cut and starting positions, from which r²SCAN relaxed it, with its middle held. A reconstruction may have been missed.", "The remaining notes are on the crystal's structure and ground state.", "The gap in r²SCAN is typically 20 to 30% too narrow, by our tests."], "values": {"surface_energy_J_per_m2": 0.91, "ionisation_energy_eV": 6.92, "electron_affinity_eV": 1.04, "gap_at_face_eV": 4.69, "filled_surface_states_above_valence_top_eV": 0.57, "empty_surface_states_below_conduction_bottom_eV": 0.62, "tensile_surface_stress_averaged_over_directions_N_per_m": 1.0, "outer_atoms_move_out_from_slab_middle_A": {"B": -0.46}}, "structure": {"cell": {"a": 11.34, "b": 6.538, "c": 8.821}, "sites": [["Y", "4a", 0, 0, 0], ["Y", "8e", 0.3296, 0, 0], ["B", "4c", 0, 0.4241, 0.25], ["B", "8g", 0.1204, 0.7862, 0.25], ["O", "4c", 0, 0.8818, 0.25], ["O", "8f", 0, 0.3156, 0.1066], ["O", "8g", 0.1085, 0.5568, 0.25], ["O", "16h", 0.1751, 0.1587, 0.6084]], "relaxed_in": "r²SCAN", "starting_structure": "a calculated one from the Materials Project", "slab": {"atoms": 180, "thickness_A": 19.6, "surface_cell": {"a": 8.82, "b": 11.33, "gamma": 90.0}}}, "ground_state": {"method": "r²SCAN", "program": "dft", "energy_above_hull_meV_per_atom": 0, "magnetic_order": "none"}, "notes_on_the_results": {"notes": ["A calculation of the band edges in HSE06 failed."]}, "run_times": {"this_property": ["The learned potential PET-OMat, first guess at the structure, which DFT may not use (30 atoms): 10 s on 4 vCPUs (AMD EPYC).", "The learned potential PET-OMat, screening and relaxations of candidate slabs, 3 runs (at most 128 atoms): from 2.7 min (1 face) to 13 min (12 faces) on 16 vCPUs, summing to 18 min.", "r²SCAN relaxation in a fixed cell, 6 runs (cell with vacuum): from 21 s (60 atoms, 6 k-points, 6 steps) to 96 s (180 atoms, 4 k-points, 6 steps) on 16 vCPUs (AMD EPYC), summing to 4.7 min.", "r²SCAN single point, 8 runs (cell with vacuum): from 22 s (60 atoms, 12 k-points) to 94 s (180 atoms, 6 k-points) on 16 vCPUs (AMD EPYC), summing to 5.5 min.", "r²SCAN single point, 5 runs: from 27 s (30 atoms, 48 k-points) to 57 s (60 atoms, 4 k-points, cell with vacuum) on 4 vCPUs (AMD EPYC), summing to 3.2 min.", "r²SCAN single point with band energies, 3 runs (cell with vacuum): from 67 s (90 atoms, 12 k-points, bands at 16 k-points) to 3.0 min (180 atoms, 6 k-points, bands at 14 k-points) on 16 vCPUs (AMD EPYC), summing to 5.5 min.", "r²SCAN single point with band energies, 2 runs (30 atoms, bands at 1 k-point): 16 s (3×3×3 k-mesh) and 20 s (32 k-points) on 4 vCPUs (AMD EPYC).", "HSE06 single point with band energies (30 atoms, 3×3×3 k-mesh, bands at 1 k-point): 30 s on 16 vCPUs (AMD EPYC).", "HSE06 single point, 2 runs (60 atoms, 4 k-points, cell with vacuum): 6.8 to 13 min each on 16 vCPUs (AMD EPYC).", "HSE06 single point, unfinished (120 atoms, 4 k-points, cell with vacuum): 5.0 h on 32 vCPUs (AMD EPYC).", "Together these used 175 vCPU-hours.", "These runs were for 3 cuts of its faces together."]}}